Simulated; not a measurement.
{"formula": "KAuPaTe3", "space_group": "Cmcm", "property": "effective masses", "method": {"name": "r²SCAN+rVV10 without spin–orbit coupling or phonons, as the bare bands' conductivity masses, averaged over each edge's carriers at 300 K", "program": "The DFT code and BoltzTraP2 26.3.1"}, "notes": ["A carrier's mass is the harmonic mean over directions.", "The distance to the next band is the least at one k-point, among the states within 0.1 eV of the edge.", "The masses are averaged over magnetic domains.", "The moments are held in their order, which a real crystal may have lost at 300 K. Another order, even of nearly the same energy, can halve or double a heavy mass.", "Values are capped at 50 mₑ. A heavier mass is only rough, and the interpolation's noise can make it far too light.", "In reality an actinide's 5f bands are much changed by spin–orbit coupling and by correlation, which are left out, so the figures for any edge that is made of them are only a rough guide.", "The remaining notes are on the crystal's structure and ground state.", "Few compounds of Pa have been made, so a missing competing phase is likelier than usual.", "A partly filled 5f shell has several states in r²SCAN, and a calculation can end in one that is up to 0.1 eV per atom above the lowest, with another gap and another ranking of the magnetic orders.", "With moments on an open 5f shell, the gap in r²SCAN+rVV10 was typically one to two thirds of HSE06's in our tests, both without spin–orbit coupling, which may narrow them.", "With spin–orbit coupling a gap in r²SCAN+rVV10 is usually too narrow, so it needn't be nearer the real one than the gap without.", "r²SCAN+rVV10 can choose the wrong magnetic order, or give one to a crystal that really has none."], "caution": "Some of these results are doubtful; see the notes after them.", "values": {"electron_mass_mₑ": 6.1, "electron_masses_by_direction_mₑ": {"along a": 2.6, "along b": 13, "along c": 26}, "electron_density_of_states_mass_mₑ": 9.0, "effective_density_of_conduction_states_at_300_K_per_cm3": 6.8e+20, "distance_to_the_next_conduction_band_of_its_spin_eV": 0.0, "hole_mass_mₑ": "over 50", "hole_masses_by_direction_mₑ": {"along a": "over 50", "along c": "over 50", "along b": "over 50"}, "hole_density_of_states_mass_mₑ": 24, "effective_density_of_valence_states_at_300_K_per_cm3": 2.9e+21, "distance_to_the_next_valence_band_of_its_spin_eV": 0.0}, "structure": {"cell": {"a": 4.411, "b": 15.417, "c": 11.431}, "sites": [["K", "4c", 0, 0.2431, 0.25], ["Au", "4c", 0, 0.5348, 0.25], ["Pa", "4a", 0, 0, 0], ["Te", "4c", 0, 0.9224, 0.25], ["Te", "8f", 0, 0.3633, 0.5526]], "relaxed_in": "r²SCAN+rVV10", "starting_structure": "a calculated one from the Alexandria database"}, "ground_state": {"method": "r²SCAN+rVV10", "program": "dft", "energy_above_hull_meV_per_atom": 0, "magnetic_order": "antiferromagnetic"}, "notes_on_the_results": {"notes": ["Holes: 60 mₑ along a, 100 along c and 970 along b, with a harmonic mean of 110. Their density-of-states mass, with all bands and valleys, is 23.8 mₑ. At the edge's own wavevector, the next band of its spin lies 0.01 eV lower. Among the states within 0.1 eV of the edge, that vertical distance falls to zero.", "HSE06 puts a band edge in another valley, so the masses may differ from these.", "The gap of these bands, 0.76 eV, is well under HSE06's, 1.62, so their edges may be other states than the real ones, or have other shapes.", "The magnetic cell is twice as large as the crystal's primitive cell. That folds the bands, so the next band can be the same one, brought from another wavevector.", "The remaining notes are on the crystal's structure and ground state.", "The ground state's moments on protactinium are the spins alone, without the orbital moments that spin–orbit coupling brings. The real moments on protactinium, and their order, may be quite different, or they may vanish.", "The ground state's band edges weren't searched for again with spin–orbit coupling, so its gap with that may be too wide."], "on_the_method": {"known_error": "We have no test on magnets or on bands as narrow as its electrons' and holes', whose masses depend strongly on the functional, and whose real carriers often hop as small polarons."}}, "run_times": {"this_property": ["r²SCAN+rVV10 single point with band energies, 6 runs (24 atoms, 60 k-points, spin-polarised): from 72 s (bands at 2 k-points) to 16 min (bands at 249 k-points) on 16 vCPUs, summing to 42 min.", "BoltzTraP2, band interpolation and Boltzmann transport (24 atoms, 20 bands, 423 irreducible k-points): 5 s on 4 vCPUs (Intel Xeon).", "Together these used 11 vCPU-hours."]}}